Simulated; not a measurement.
{"formula": "La8Ga2Sb", "space_group": "C2/m", "property": "optical response and colour of a metal", "method": {"name": "r²SCAN", "program": "dft", "known_error": "In our tests on 21 metals, its reflectance near 633 nm missed the measured one by 4 percentage points in the median, but by 19 to 28 in copper, TiN and AuAl₂, and in an earlier test by 38 in VN."}, "notes": ["The spectrum is that of independent particles, without local fields or spin–orbit coupling. The free electrons' damping isn't calculated, but taken as 0.1 eV. The transitions between bands are smeared by 0.1 eV, and their lifetimes, which would smooth peaks and dips, are left out.", "A reflectance is a flat surface's at normal incidence, and the colour is that of its mirror reflection in daylight. They and ε are means over polarisations. The film is free-standing and has that mean ε, and the sunlight is AM1.5G. The sphere is far smaller than the wavelength, and a value for a range is a mean over photon energy.", "r²SCAN misplaces the f levels of La, so the transitions from or to them are unreliable.", "The lowest plasmon is taken as the first energy at which ε₁ rises through zero with an ε₂ under 2, or under 5 if that zero is sharp. The strongest peak of energy loss can lie far higher. Over 8 eV ε₁ often grazes zero, so the plasmon can be many eV wide, and another zero could have counted. Its energy hasn't been tested against measurement."], "values": {"unscreened_plasma_energy_of_free_electrons_eV": 2.19, "least_unscreened_plasma_energy_over_polarisations_eV": 1.95, "polarisation_of_plasmon_and_onset": "in the direction in which the crystal conducts best", "lowest_plasmon_eV": 10.37, "interband_onset_eV": null, "reflectance_percent": {"450 nm": 60, "550 nm": 63, "633 nm": 64, "650 nm": 64}, "permittivity_at_633_nm": {"ε1": -8.1, "ε2": 24}, "interband_ε2": {"0.5 eV": 80, "0.75 eV": 59, "1 eV": 46, "1.25 eV": 39, "1.5 eV": 34, "2 eV": 23, "3 eV": 10, "5 eV": 5.4}, "plasmonic_quality_−ε1/ε2_at_633_nm": 0.34, "colour_CIELAB": {"L*": 83, "a*": -1, "b*": 3, "C*": 3}, "sunlight_absorbed_by_an_opaque_piece_percent": 37, "daylight_through_a_10_nm_film_percent": 21, "width_of_hyperbolic_range_eV": 0.0, "absorption_of_a_small_sphere_in_water_um2_per_um3": {"400 to 700 nm": 17, "700 to 1350 nm": 4.0}, "mean_interband_ε2_from_800_to_2500_nm": 49}, "structure": {"cell": {"a": 17.944, "b": 4.917, "c": 8.317, "beta": 111.14}, "sites": [["La", "4i", 0.1103, 0, 0.437], ["La", "4i", 0.1705, 0, 0.9262], ["La", "4i", 0.3361, 0, 0.7412], ["La", "4i", 0.4444, 0, 0.2584], ["Ga", "4i", 0.2826, 0, 0.3207], ["Sb", "2a", 0, 0, 0]], "relaxed_in": "r²SCAN", "starting_structure": "a calculated one from the Alexandria database"}, "ground_state": {"method": "r²SCAN", "program": "dft", "energy_above_hull_meV_per_atom": 77, "magnetic_order": "none"}, "notes_on_the_results": {"notes": ["The free electrons' plasma energy is 2.19 eV (2.5 along b, 2.1 at 55° from a and 1.9 at 34° from c). The plasmon is given for light polarised in the direction in which the crystal conducts best. That polarisation's ε₁ first rises through zero at 1.04 eV, but with an ε₂ of 38 that is too damped to count as a plasmon. The lowest zero that is sharp, or has little loss, is the plasmon at 10.37 eV.", "For light polarised in the direction in which the crystal conducts best, the ε₂ of the transitions between bands is already over 1 at 0.3 eV, the lowest energy that is looked at, so no onset is given. A clear window, in which it stays under 1 just above the plasmon, is looked for only where the plasmon lies under 5 eV.", "At 633 nm, depending on the polarisation, the reflectance runs from 62 to 65%, a contrast of 3 points.", "The absorption of a small sphere of it in water has no strong, clear peak between 0.5 and 5 eV, but rises to 97 μm² per μm³ by 5 eV. The sphere's plasmon needs ε₁ near −3.5 and a small ε₂.", "From 0.3 eV, the lowest energy that is looked at, to 1.40 eV, ε₁ is negative for one polarisation and positive for another. But to count as hyperbolic it has to be larger in size than ε₂ in both, and no such range is 0.05 eV wide. Within that stretch it comes nearest at 0.84 eV, where ε is −8.2 + 50i along b and 9.1 + 51i at 8° from c."]}, "run_times": {"this_property": ["r²SCAN single point with independent-particle optics (11 atoms, 200 k-points, 100-point k-mesh for the optics, 254 bands, k·p interpolation between the k-points): 80 s on 16 vCPUs (AMD EPYC)."]}}